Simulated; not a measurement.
{"material": "amorphous Si₅₀K₂₉B₂₁ oxide", "nominal_atomic_percent": {"B": 8.54, "K": 11.79, "O": 59.35, "Si": 20.33}, "how_its_cells_were_made": "The learned potential PET-MAD-S 1.6 cooled 6 melts of about 98 atoms (starting temperature 3900 to 4500 K) at 110 to 120 K/ps, with its pressure corrected to DFT's, to 45% of their starting temperature, and then to 300 K in a few ps. VASP, in r²SCAN+rVV10 without spin, then relaxed each glass's atoms and volume at 0 K. Springs kept the hot anions from pairing. So fast a quench leaves more disorder than a real glass has, and the composition may really crystallise or unmix.", "caution": "Some of these results are doubtful; see the notes after them.", "cells": 6, "density": {"method": "The volume that VASP's r²SCAN+rVV10 gave after the learned potential's quench.", "known_error": "It was 4% from the measured density (root mean square) in 45 oxide glasses and dense films.", "g_per_cm3": 2.19}, "thermal_conductivity": {"method": "Calculated by the harmonic theory of Allen and Feldman, in r²SCAN+rVV10 without spin, by our plane-wave PAW DFT code. That relaxed each cell's atoms again at its volume, to 0.003 eV/Å, and found its force constants by perturbation theory, at 500 eV and Γ. They were interpolated to 4×4×4 wavevectors, with the long-ranged forces of the Born charges. A mode's diffusivity sums its couplings to the others by the heat flux, and we gave that sum's delta function a Gaussian's standard deviation of 1.3 to 1.4 meV, which is four spacings of the lower half of the modes. The modes have Bose–Einstein statistics, and the structure is frozen at every temperature. Anharmonicity, the long free paths of sound waves, any electrons' heat and a film's interfaces are left out.", "known_error": "It usually reads low, and it failed its check on films. For about 55 bulk oxide glasses at room temperature, it gave a median 0.8 of the measured value, and 0.65 to 1.1 for eight in ten. About a quarter of those were measured as diffusivities, which we multiplied by our own heat capacities. For 19 oxide and nitride films the median was 0.8 too, but that range was 0.5 to 1.6, and it predicted the changes between one laboratory's films no better than assuming none. In–Zn and In–Ga–Zn oxides read 0.45 to 0.75, and no oxide of Hf or Zr could be checked. Other temperatures are nearly unchecked, and the cold values can be much lower still, as Si₃N₄'s was at 100 K.", "numerical_tests": "In tests on three to fourteen oxide cells each, other k-points, a higher cutoff or HSE06 moved the value at 300 K by under 2%. Twice the atoms moved Al₂O₃'s by 2%, and SiO₂'s by −1 ± 8%. VASP's force constants, with our own sum, agreed within 3% in two cells.", "cautions": ["Some of these results are doubtful; see the notes after them."], "at_300_k_w_per_m_k": 0.535, "its_standard_error_over_the_cells": 0.02, "by_cell_at_300_k_w_per_m_k": {"1": 0.555, "2": 0.599, "3": 0.52, "4": 0.498, "5": 0.445, "6": 0.594}, "thermal_diffusivity_at_300_k_mm2_per_s": 0.321, "by_temperature_w_per_m_k": {"100 K": 0.315, "150 K": 0.4, "200 K": 0.459, "250 K": 0.502, "300 K": 0.535, "400 K": 0.582, "500 K": 0.613, "600 K": 0.634}, "notes_on_the_results": {"cautions": ["In cells 1, 2, 3, 5 and 6, some interpolated modes away from Γ are imaginary, and are left out."]}}, "minimum_thermal_conductivity": {"method": "Cahill and Pohl's formula, for comparison, with the speeds of sound from Voigt's averages of VASP's r²SCAN+rVV10 elastic constants. For those a learned potential proposed how the ions follow a strain.", "known_error": "For about 75 oxides and nitrides, the value at 300 K was a median 1.0 times the measured one, and 0.7 to 1.6 for eight in ten. Such cells' Young's moduli average about a fifth under the measured ones, so the speeds are probably a tenth low.", "longitudinal_and_transverse_speeds_km_per_s": [4.23, 2.4], "at_300_k_w_per_m_k": 0.75, "at_high_temperature_w_per_m_k": 0.8}, "thermodynamics": {"method": "Our harmonic sums over the same r²SCAN+rVV10 modes of our DFT code, at constant volume.", "known_error": "They weren't checked against measurements. They leave out anharmonicity, expansion, the glass transition and the configurational entropy.", "heat_capacity_j_per_g_k": {"100 K": 0.349, "150 K": 0.485, "200 K": 0.594, "250 K": 0.684, "300 K": 0.76, "400 K": 0.878, "500 K": 0.959, "600 K": 1.02}, "vibrational_entropy_at_300_k_j_per_k_and_mole_of_atoms": 18.3, "zero_point_energy_mev_per_atom": 96.4}, "vibrations": {"method": "Our sums over the same harmonic r²SCAN+rVV10 modes and Allen–Feldman diffusivities of our DFT code, with the cells pooled. A participation ratio is 1 where all atoms share a mode's energy equally.", "known_error": "They weren't checked against measurements. In four cells of various glasses, VASP's wavenumbers agreed within about 5 cm⁻¹ (root mean square). So small a cell describes the lowest band poorly, and overstates a localised mode's participation ratio.", "columns": ["per cent of the modes", "their mean diffusivity in mm²/s", "per cent of the conductivity at 300 K", "their mean participation ratio at Γ", "per cent of the infrared intensity at Γ, by the Born charges of every cell"], "by_wavenumber_per_cm": {"0 to 100": [12.2, 0.505, 30.0, 0.25, 0.7], "100 to 200": [16.3, 0.388, 29.9, 0.3, 2.2], "200 to 300": [10.2, 0.286, 12.8, 0.36, 1.3], "300 to 400": [10.0, 0.274, 10.7, 0.38, 3.3], "400 to 500": [9.3, 0.241, 7.6, 0.37, 6.3], "500 to 600": [5.7, 0.156, 2.5, 0.27, 3.1], "600 to 700": [5.6, 0.15, 1.9, 0.22, 3.6], "700 to 800": [6.0, 0.176, 1.9, 0.22, 5.8], "800 to 900": [3.6, 0.099, 0.5, 0.15, 4.6], "900 to 1000": [3.8, 0.064, 0.3, 0.1, 11.8], "1000 to 1100": [7.6, 0.169, 1.0, 0.18, 25.3], "1100 to 1200": [5.6, 0.21, 0.7, 0.16, 13.8], "1200 to 1300": [1.1, 0.053, 0.0, 0.05, 2.5], "1300 to 1400": [1.0, 0.096, 0.0, 0.04, 5.3], "1400 to 1500": [0.8, 0.105, 0.0, 0.04, 3.7], "1500 to 1600": [0.9, 0.06, 0.0, 0.03, 4.0], "1600 to 1700": [0.1, 0.014, 0.0, 0.02, 0.2], "1900 to 2000": [0.3, 0.027, 0.0, 0.02, 1.6], "2000 to 2100": [0.2, 0.015, 0.0, 0.02, 0.8]}}, "dielectric_response": {"method": "Perturbation theory in r²SCAN+rVV10 by our DFT code, on a shifted 2×2×2 mesh, with the ions' part from the harmonic modes at Γ. One soft mode can dominate that part in a cell, so these are medians over every cell.", "known_error": "These weren't themselves checked against measurements. In 356 oxide cells both constants were a median 2% above those of a method in VASP, whose static constant erred by about 25% against measured oxides. That one was 1.6 to 1.8 times too high for five of nine films with much La or Zr, and only 0.4 to 0.6 of the four highest measured constants, those of Nb₂O₅, SrTa₂O₆, LaLuO₃ and a bismuth borate.", "electronic_dielectric_constant": 2.16, "static_dielectric_constant": 5.52, "mean_born_charges_e": {"B": 1.96, "K": 1.17, "O": -1.55, "Si": 3.04}}, "notes_on_the_results": {"caution": ["In these cells, as last relaxed in r²SCAN+rVV10 by our DFT code, boron has only two neighbours within 2 Å at 9 of 50 sites. The learned potential's fast quench often leaves such atoms, which a real glass needn't have. In r²SCAN+rVV10, cells with them typically have a harmonic mode at 1,800 to 2,100 cm⁻¹, which cells without them lack."]}, "run_times": ["r²SCAN+rVV10 relaxation, perturbation theory with a field and Allen–Feldman sums in our DFT code, 6 runs (98 to 99 atoms): 444 to 481 s each on 16 vCPUs (AMD EPYC)."]}